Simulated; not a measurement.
{"formula": "Gd2Zn2SbAsO2", "space_group": "P4mm", "property": "effective masses", "method": {"name": "r²SCAN without spin–orbit coupling or phonons, as the bare bands' conductivity masses, averaged over each edge's carriers at 300 K", "program": "The DFT code and BoltzTraP2 26.3.1", "known_error": "We have no test on magnets, whose masses depend strongly on the functional."}, "notes": ["A carrier's mass is the harmonic mean over directions.", "The distance to the next band is the least at one k-point, among the states within 0.1 eV of the edge.", "A density-of-states mass is that of one band with both spins which would hold as many carriers.", "Spin–orbit coupling on its heavy atoms can change the masses markedly.", "The moments are held in their order, which a real crystal may have lost at 300 K. Another order, even of nearly the same energy, can halve or double a heavy mass.", "Coordinates of k are in the reciprocal axes of the conventional cell.", "The remaining notes are on the crystal's structure and ground state.", "With spin–orbit coupling a gap in r²SCAN is usually too narrow, so it needn't be nearer the real one than the gap without.", "r²SCAN can choose the wrong magnetic order, or give one to a crystal that really has none."], "caution": "The crystal's structure or ground state is in some doubt; see the notes after the results.", "values": {"electron_mass_mₑ": 0.29, "electron_masses_by_direction_mₑ": {"in the ab plane": 0.2, "along c": 1.9}, "electron_density_of_states_mass_mₑ": 0.26, "effective_density_of_conduction_states_at_300_K_per_cm3": 3.3e+18, "conduction_bottom_at": "Γ", "distance_to_the_next_conduction_band_of_its_spin_eV": 0.1, "distance_to_the_conduction_bottom_of_the_other_spin_eV": 0.07, "hole_mass_mₑ": 0.34, "hole_masses_by_direction_mₑ": {"in the ab plane": 0.24, "along c": 2.0}, "hole_density_of_states_mass_mₑ": 2.5, "effective_density_of_valence_states_at_300_K_per_cm3": 9.8e+19, "valence_top_at": "near k = (0.21, 0, 0)", "distance_to_the_next_valence_band_of_its_spin_eV": 0.0, "distance_to_the_valence_top_of_the_other_spin_eV": 0.01}, "structure": {"cell": {"a": 4.032, "c": 9.197}, "sites": [["Gd", "1a", 0, 0, 0], ["Gd", "1b", 0.5, 0.5, 0.2382], ["Zn", "2c", 0.5, 0, 0.6411], ["Sb", "1a", 0, 0, 0.4474], ["As", "1b", 0.5, 0.5, 0.8118], ["O", "2c", 0.5, 0, 0.1196]], "relaxed_in": "r²SCAN", "starting_structure": "a calculated one from the Open Quantum Materials Database"}, "ground_state": {"method": "r²SCAN", "program": "dft", "energy_above_hull_meV_per_atom": 7, "magnetic_order": "ferrimagnetic", "kind_of_order_is_decided_in_this_method": false}, "notes_on_the_results": {"notes": ["The remaining notes are on the crystal's structure and ground state.", "The magnetic order is undecided, since the lowest states are too close to rank with confidence. Its opposed Gd moments are equal, as in an antiferromagnet, and it counts as ferrimagnetic only because no symmetry relates their sites.", "Without spin–orbit coupling, a narrow gap in r²SCAN of a compound of Sb, Te, Hg or Tl can be too wide as well as too narrow."]}, "run_times": {"this_property": ["r²SCAN single point with band energies, 2 runs (8 atoms, 256 k-points, spin-polarised): 41 s (bands at 1 k-point) and 64 s (bands at 50 k-points) on 4 vCPUs (Intel Xeon).", "r²SCAN single point with band energies, 5 runs (8 atoms, 256 k-points, spin-polarised): from 19 s (bands at 251 k-points) to 80 s (bands at 320 k-points) on 16 vCPUs (Intel Xeon), summing to 3.0 min.", "BoltzTraP2, band interpolation and Boltzmann transport (8 atoms, 11 bands, 697 irreducible k-points): 28 s on 4 vCPUs (AMD EPYC).", "Together these used 56 vCPU-minutes."]}}